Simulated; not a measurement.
{"formula": "Cs2TeBr6", "space_group": "Fm-3m", "property": "the gap in a hybrid that is tuned to an exact condition in this crystal", "method": {"name": "an optimally tuned hybrid, starting from the crystal as relaxed in r²SCAN+rVV10", "program": "Our DFT code; Quantum ESPRESSO 7.5 and the patched development version 8.0dev_s227 for the tuning; Wannier90 4.0.3", "run_in": "an optimally tuned hybrid with spin–orbit coupling", "in_general": "It is a PBE-based variant of Wing et al.'s hybrid (arXiv:2012.03278). Exact exchange has a share 1/ε∞ at long range. At short range it is tuned until removing an electron from a valence Wannier function costs its level's depth. Elements beyond Ni bring spin–orbit coupling. On 16 simple solids' measured cells, ours missed measured gaps by 0.13 eV on average, 0.4 at worst, allowing for omitted zero-point motion. Quantum ESPRESSO gives the energies, Wannier90 the function, pydefect the images' term and our DFT code the bands. Our own scripts find the share and the function's level and spread, and take spin–orbit coupling and off-mesh edges from a simpler hybrid.", "caveats": ["With r²SCAN's permittivity in place of a hybrid's, this version's gaps lay 0.1 eV under the published method's on average in 16 solids, and 0.3 eV under at most."]}, "notes": ["The crystal as relaxed in r²SCAN+rVV10 was calculated, with no atom moved, in a hybrid based on PBE whose share of exact exchange changes smoothly with the distance between electrons, from one value to another, and is half-way at 1.3 Å. That distance, set by a range parameter of 0.2 per bohr, is held fixed. Quantum ESPRESSO and Wannier90 tuned the share, and our DFT code gave the bands."], "structure": {"cell": {"a": 10.866}, "sites": [["Cs", "8c", 0.25, 0.25, 0.25], ["Te", "4a", 0, 0, 0], ["Br", "24e", 0.2499, 0, 0]], "relaxed_in": "r²SCAN+rVV10", "starting_structure": "a measured one from the Crystallography Open Database"}, "values": {"band_gap_by_the_optimally_tuned_hybrid_in_eV": 3.26, "excess_of_the_least_direct_gap_over_the_band_gap_by_the_optimally_tuned_hybrid_in_eV": 0.29, "tuned_share_of_exact_exchange_at_short_range_in_%": 38.5, "spread_of_the_Wannier_function_that_it's_tuned_on_in_Å²": 8.73}, "notes_on_the_results": {"notes": ["At long range the share is 25.2%, the inverse of the electronic permittivity, which by perturbation theory in r²SCAN is 3.96.", "The share at short range was tuned on a Wannier function of the topmost isolated valence bands (15 per formula unit). Of the functions nearest to Te, which make up 84% of the levels near the valence top, it had the highest mean level in a first trial. Its centre is at Te, and its spread is 8.73 Å².", "In exact theory, taking an electron out of the highest filled level costs just that level's depth. A solid's bands are too spread out to show whether a hybrid obeys this, so it is asked of the function. In a cell of 36 atoms, with 0.48 eV added for the hole's periodic images, taking the electron out cost 0.13 eV more than the depth at a share of 30%, and 0.14 eV less than the depth at a share of 48%. A straight line through those gives the tuned share, 38.5%. An error of a tenth in the images' term would move that by 3.2 points.", "Band gap in the tuned hybrid, with spin–orbit coupling: 3.26 eV, indirect, from X to L. The least direct gap is 3.55 eV, at L. Without the coupling the band gap is 3.36 eV."]}, "run_times": {"this_calculation": ["Our DFT code, r²SCAN DFPT permittivity and Born charges with their ground state (9 atoms, 4×4×4 k-mesh, 4×4×4 k-mesh for the field's response in a reduced basis): 53 s on 16 vCPUs (AMD EPYC).", "pydefect, image-charge correction: 2 s on 4 vCPUs (AMD EPYC).", "Our DFT code, PBE-based global hybrid single point with band energies (9 atoms, 3×3×3 k-mesh, bands at 3 k-points): 17 s on 16 vCPUs (AMD EPYC).", "Our DFT code, range-separated hybrid single point (9 atoms, 3×3×3 k-mesh): 9 s on 16 vCPUs (AMD EPYC).", "Our DFT code, r²SCAN+SOC single point with band energies (9 atoms, 3×3×3 k-mesh, with a search for the band edges over many further k-points): 43 s on 16 vCPUs (Intel Xeon).", "Our DFT code, PBE-based global hybrid+SOC single point with band energies (9 atoms, 3×3×3 k-mesh, bands at 3 k-points): 97 s on 16 vCPUs (AMD EPYC)."]}}